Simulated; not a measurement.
{"formula": "KSc(C2O4)2·2H2O", "space_group": "P6_222", "property": "relaxed structure and formation energy", "method": {"name": "r²SCAN+rVV10", "program": "dft", "known_error": "On molecular and organic crystals with hydrogen in our tests, none with a Hubbard U, it put 14 formation energies 0.1 eV per atom below their measured enthalpies, and made volumes 5% too small, on average. Its competing phases and elements may have used any of our builds. Put on one zero, their energies agreed within 0.13 meV per atom in nine of ten, but about one magnetic run in fifty ended in another state."}, "notes": ["A learned potential took the relaxation's first steps, and DFT finished it. No distortion of lower symmetry was looked for, except any that an order of spins or orbitals brings, so the crystal may be unstable against one.", "The hull is built from a list of measured and predicted phases of these elements, in the same method. Most of those were relaxed by a learned potential and then loosely by DFT, which in a few left the potential's cell as it was.", "In our tests the cohesive energies of 22 transition metals missed by 0.4 eV per atom on average, and a compound carries its elements' errors in proportion.", "The formation energy leaves out zero-point energy, which matters with so much hydrogen.", "A label such as C1 counts that element's sites, in the structure's order.", "Our list of phases has no other structure of this formula, so none was compared.", "The gap in r²SCAN+rVV10 is typically 20 to 30% too narrow, by our tests."], "values": {"formation_energy_eV_per_atom": -1.62, "energy_above_hull_meV_per_atom": 62, "cohesive_energy_eV_per_atom": 5.31, "band_gap_eV": 3.78, "gap_is_direct": false, "least_direct_gap_eV": 3.84, "density_g_per_cm3": 1.92, "volume_Å3_per_atom": 12.79, "magnetic_order": "none", "dimensions_of_bonding": 3, "is_polar": false, "nearest_neighbours_Å": {"H–O": 0.97, "C–O": 1.25, "Sc–O": 2.16, "K–O": 2.78}, "neighbours": {"K": "8 O (4 at 2.78 and 4 at 2.96 Å)", "Sc": "8 O (4 at 2.16 and 4 at 2.30 Å) [ScO₈ square antiprism]", "H": "1 O at 0.97 Å, facing 1 O at 1.90 Å (O–H···O 171°)", "C1 and C2": "2 O at 1.25 Å (126 to 129° apart) and 1 C at 1.53 Å", "O1": "2 H at 0.97 Å (106° apart) and 2 K at 2.78 Å (K–O–K 88°)", "O2": "1 C at 1.25 Å, 1 Sc at 2.16 Å (C–O–Sc 119°) and 1 K at 2.96 Å", "O3": "1 C at 1.25 Å and 1 Sc at 2.30 Å (C–O–Sc 115°)"}, "shortest_distances_of_other_pairs_Å": {"K–K": 3.85}, "lowest_mixture_of_other_formulas": [{"formula": "KSc(CO3)2", "space_group": "R-3", "share_of_atoms": 0.5, "formation_energy_eV_per_atom": -2.308, "structure_is_from": "our own calculations"}, {"formula": "H2O", "space_group": "R-3", "share_of_atoms": 0.3, "formation_energy_eV_per_atom": -1.067, "structure_is_from": "the Materials Project"}, {"formula": "CO2", "space_group": "Pa-3", "share_of_atoms": 0.15, "formation_energy_eV_per_atom": -1.384, "structure_is_from": "the Materials Project"}, {"formula": "C", "share_of_atoms": 0.05}], "energy_above_that_mixture_meV_per_atom": 62}, "structure": {"cell": {"a": 8.764, "c": 11.54}, "sites": [["K", "3a", 0, 0, 0], ["Sc", "3c", 0.5, 0, 0], ["H", "12k", 0.0989, 0.3449, 0.1841], ["C", "6j", 0.2084, 0.4168, 0.5], ["C", "6j", 0.3091, 0.6182, 0.5], ["O", "6h", 0.229, 0, 0.5], ["O", "12k", 0.079, 0.3422, 0.5666], ["O", "12k", 0.2417, 0.552, 0.7746]], "relaxed_in": "r²SCAN+rVV10", "before_relaxation": {"source": "a calculated one from the Materials Project", "space_group": "P6_222", "cell": {"a": 8.963, "c": 11.597}, "sites": [["K", "3a", 0, 0, 0], ["Sc", "3c", 0.5, 0, 0], ["H", "12k", 0.0986, 0.3468, 0.1825], ["C", "6j", 0.2105, 0.421, 0.5], ["C", "6j", 0.3092, 0.6184, 0.5], ["O", "6h", 0.2319, 0, 0.5], ["O", "12k", 0.0803, 0.3469, 0.5651], ["O", "12k", 0.2406, 0.5512, 0.7766]]}}, "notes_on_the_results": {"notes": ["The formation energy is relative to bcc K, hcp Sc (ferromagnetic in r²SCAN+rVV10, unlike the real metal; the moments lower that metal by about 40 meV per Sc atom), H₂ molecules, graphite and O₂ molecules.", "The relaxed crystal is itself among the listed phases, one from the Materials Project, and the Materials Project or the COD lists a sample in its space group.", "No moments survive from a start with parallel spins.", "The band gap is indirect, from H to A. The least direct gap lies at L."]}, "run_times": {"relaxation_and_ground_state": ["The learned potential PET-MAD, first guess at the structure, which DFT may not use (60 atoms): 16 s on 4 vCPUs (AMD EPYC).", "r²SCAN+rVV10 single point, 2 runs (60 atoms): 24 s (18 k-points, spin-polarised) and 28 s (100 k-points) on 16 vCPUs (AMD EPYC).", "r²SCAN+rVV10 relaxation (60 atoms, 18 k-points, 6 steps): 27 s on 16 vCPUs (AMD EPYC).", "r²SCAN+rVV10 single point with band energies, 2 runs (60 atoms, 18 k-points): 34 s (bands at 30 k-points) and 41 s (bands at 28 k-points) on 16 vCPUs (AMD EPYC).", "Together these used 42 vCPU-minutes."]}}